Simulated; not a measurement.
{"formula": "KLiSeF6", "space_group": "P312", "property": "relaxed structure and formation energy", "method": {"name": "r²SCAN", "program": "dft", "known_error": "On oxides and halides in our tests, it missed measured formation enthalpies by 0.07 eV per atom and volumes by 1% on average. Its competing phases and elements may have used any of our builds. Put on one zero, their energies agreed within 0.13 meV per atom in nine of ten, but about one magnetic run in fifty ended in another state."}, "notes": ["A learned potential took the relaxation's first steps, and DFT finished it. No distortion of lower symmetry was looked for, except any that an order of spins or orbitals brings, so the crystal may be unstable against one.", "The hull is built from a list of measured and predicted phases of these elements, in the same method. Most of those were relaxed by a learned potential and then loosely by DFT, which in a few left the potential's cell as it was.", "The formation energy is relative to bcc K, bcc Li, trigonal Se and F₂ molecules.", "Our list of phases has no other structure of this formula, so none was compared.", "The gap of a halide in r²SCAN is typically 25 to 35% too narrow, by our tests."], "values": {"formation_energy_eV_per_atom": -2.361, "energy_above_hull_meV_per_atom": 90, "cohesive_energy_eV_per_atom": 3.5, "band_gap_eV": 4.7, "gap_is_direct": false, "least_direct_gap_eV": 4.83, "density_g_per_cm3": 2.87, "volume_Å3_per_atom": 15.38, "magnetic_order": "none", "dimensions_of_bonding": 3, "is_polar": false, "nearest_neighbours_Å": {"Se–F": 1.95, "Li–F": 2.03, "K–F": 2.66}, "neighbours": {"K": "6 F at 2.66 Å [KF₆ octahedron, angles 80 to 102°]", "Li": "6 F at 2.03 Å [LiF₆ octahedron, angles 78 to 96°]", "Se": "6 F at 1.95 Å [SeF₆ octahedron, angles 83 to 96°]", "F": "1 Se at 1.95 Å, 1 Li at 2.03 Å and 1 K at 2.66 Å"}, "lowest_mixture_of_other_formulas": [{"formula": "KSeF5", "space_group": "Pnma", "share_of_atoms": 0.778, "formation_energy_eV_per_atom": -2.245, "structure_is_by_analogy": true}, {"formula": "LiF", "space_group": "Fm-3m", "share_of_atoms": 0.222, "formation_energy_eV_per_atom": -3.171, "structure_is_from": "the Materials Project"}], "energy_above_that_mixture_meV_per_atom": 90}, "structure": {"cell": {"a": 5.268, "c": 5.76}, "sites": [["K", "1a", 0, 0, 0], ["Li", "1d", "1/3", "2/3", 0.5], ["Se", "1f", "2/3", "1/3", 0.5], ["F", "6l", 0.3797, 0.0125, 0.6906]], "relaxed_in": "r²SCAN", "before_relaxation": {"source": "a calculated one from the Alexandria database", "space_group": "P312", "cell": {"a": 5.392, "c": 5.744}, "sites": [["K", "1a", 0, 0, 0], ["Li", "1d", "1/3", "2/3", 0.5], ["Se", "1f", "2/3", "1/3", 0.5], ["F", "6l", 0.3844, 0.0161, 0.6934]]}}, "notes_on_the_results": {"notes": ["Through its 6 F, Li shares edges with 3 Se. Through its 6 F, Se shares edges with 3 Li. That count leaves out K.", "No moments survive from a start with parallel spins.", "The band gap is indirect, from a point near k = (0.62, −0.31, 0.27) to A. The least direct gap lies at A. Here k is in the reciprocal axes of the conventional cell."]}, "run_times": {"relaxation_and_ground_state": ["The learned potential PET-MAD, first guess at the structure, which DFT may not use (9 atoms): 16 s on 4 vCPUs (AMD EPYC).", "r²SCAN single point, 2 runs (9 atoms): 6 s (81 k-points, spin-polarised) and 7 s (7×7×7 k-mesh) on 4 vCPUs (AMD EPYC).", "r²SCAN relaxation (9 atoms, 81 k-points, 5 steps): 10 s on 4 vCPUs (AMD EPYC).", "r²SCAN single point with band energies, 3 runs (9 atoms, 81 k-points): from 5 s (bands at 11 k-points) to 17 s (bands at 68 k-points) on 4 vCPUs, summing to 33 s.", "Together these used 4.8 vCPU-minutes."]}}